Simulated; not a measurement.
{"formula": "C8H4MnO4", "space_group": "P2/c", "property": "refractive index and optical absorption", "method": {"name": "r²SCAN+rVV10 by independent particles, moved to HSE06's gap, without excitons, local fields, phonons or spin–orbit coupling", "program": "dft", "known_error": "We have no test on magnets, and in our tests on 54 other crystals with direct gaps over 1.2 eV, it missed the refractive index measured below the gap by 3% on average."}, "notes": ["In a magnet one shift for all transitions is crude, and those within an ion's own shell, which colour many such crystals, are missing. Local fields would lower the index and the absorption most for light polarised perpendicular to its layers. In our tests on four layered semiconductors, that index less the one within the layers was 0.2 to 0.6 too high, so a large birefringence may be half the real one, and a small one many times too small or of the wrong sign.", "The onsets share the error of HSE06's gap. In our tests on eight chalcogenides of divalent manganese, HSE06 missed the measured gap by 0.3 eV on average, and was about 1 eV too narrow in the one oxide.", "The remaining notes are on the crystal's structure and ground state.", "Without a U, the gap in r²SCAN+rVV10 of a compound with moments on an open d shell can be several times too narrow.", "r²SCAN+rVV10 can choose the wrong magnetic order, or give one to a crystal that really has none."], "values": {"refractive_index_at_long_wavelengths": 1.81, "electronic_permittivity": 3.28, "refractive_index_at_589_nm": 1.86, "refractive_index_at_589_nm_by_polarisation": {"at 10° from c": 1.6, "at 35° from a": 1.97, "along b": 2.0}, "birefringence_at_long_wavelengths": 0.352, "birefringence_at_589_nm": 0.396, "abbe_number": 20, "onset_of_direct_absorption_at_1_per_μm_eV": 3.5, "onset_above_band_gap_eV": 0.02, "onset_of_direct_absorption_at_10_per_μm_eV": 3.63, "direct_absorption_at_589_nm_per_μm": 0, "efficiency_of_an_ideal_solar_cell_0.5_μm_thick_by_direct_absorption_percent": 1.2}, "structure": {"cell": {"a": 4.643, "b": 13.312, "c": 6.166, "beta": 114.97}, "sites": [["Mn", "2e", 0, 0.0548, 0.25], ["H", "4g", 0.2707, 0.492, 0.9076], ["H", "4g", 0.4499, 0.3292, 0.4378], ["C", "4g", 0.1541, 0.4211, 0.8384], ["C", "4g", 0.1568, 0.239, 0.8396], ["C", "4g", 0.3082, 0.3308, 0.9252], ["C", "4g", 0.3441, 0.1477, 0.9603], ["O", "4g", 0.2015, 0.0697, 0.9876], ["O", "4g", 0.3598, 0.1547, 0.4576]], "relaxed_in": "r²SCAN+rVV10", "starting_structure": "a measured one from the Crystallography Open Database"}, "ground_state": {"method": "r²SCAN+rVV10", "program": "dft", "energy_above_hull_meV_per_atom": 187, "magnetic_order": "antiferromagnetic"}, "notes_on_the_results": {"notes": ["Every transition is moved up by 1.53 eV, which makes the least direct gap 3.50 eV, as in HSE06. That is also its band gap, to within 0.02 eV.", "The transition across r²SCAN+rVV10's least direct gap is weak: its Kane energy 2|p|²/m is 0.02 eV, as a mean over polarisations. The first transition at that point whose mean Kane energy is 1 eV or more lies 1.92 eV higher.", "Some polarisation reaches 1 per μm at 3.50 eV, and at 3.60 eV all of them do, a spread of 0.10 eV. The first polarisation lies at 13° from a and the last nearly perpendicular to the ab plane, 83° apart.", "Up to 10 eV, the mean ε₂, smoothed, has 5 peaks, of which the lowest in energy and the most prominent are 1.0 at 3.7 eV, 1.5 at 4.7 eV, 4.2 at 5.7 eV and 3.5 at 6.5 eV."]}, "run_times": {"this_property": ["HSE06 single point with band energies (68 atoms, 12 k-points, bands at 7 k-points, spin-polarised): 1.7 min on 32 vCPUs (AMD EPYC).", "r²SCAN+rVV10 single point with independent-particle optics, 2 runs (68 atoms, 72 k-points, spin-polarised): 2.2 min (1 k-point for the optics, 109 empty bands) and 52 min (186 empty bands) on 16 vCPUs (AMD EPYC).", "Together these used 15 vCPU-hours."]}}